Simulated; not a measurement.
{"formula": "Gd2O2ICl", "space_group": "P4mm", "property": "effective masses", "method": {"name": "r²SCAN+rVV10 without spin–orbit coupling or phonons, as the bare bands' conductivity masses, averaged over each edge's carriers at 300 K", "program": "The DFT code and BoltzTraP2 26.3.1"}, "notes": ["A carrier's mass is the harmonic mean over directions.", "The distance to the next band is the least at one k-point, among the states within 0.1 eV of the edge.", "A density-of-states mass is that of one band with both spins which would hold as many carriers.", "Spin–orbit coupling on its heavy atoms can change the masses markedly.", "The moments are held in their order, which a real crystal may have lost at 300 K. Another order, even of nearly the same energy, can halve or double a heavy mass.", "Values are capped at 50 mₑ. A heavier mass is only rough, and the interpolation's noise can make it far too light.", "The remaining notes are on the crystal's structure and ground state.", "The gap in r²SCAN+rVV10 is typically 20 to 30% too narrow, by our tests.", "With spin–orbit coupling a gap in r²SCAN+rVV10 is usually too narrow, so it needn't be nearer the real one than the gap without.", "r²SCAN+rVV10 can choose the wrong magnetic order, or give one to a crystal that really has none."], "caution": "Some of these results are doubtful; see the notes after them.", "structure": {"cell": {"a": 3.913, "c": 8.128}, "sites": [["Gd", "1a", 0, 0, 0], ["Gd", "1b", 0.5, 0.5, 0.2821], ["O", "2c", 0.5, 0, 0.1441], ["I", "1a", 0, 0, 0.5158], ["Cl", "1b", 0.5, 0.5, 0.8352]], "relaxed_in": "r²SCAN+rVV10", "starting_structure": "a calculated one, made by putting other elements into a structure from the Materials Project or the Crystallography Open Database and relaxing it with the learned potential PET-OMat"}, "values": {"electron_mass_mₑ": 5.0, "electron_masses_by_direction_mₑ": {"in the ab plane": 3.4, "along c": "over 50"}, "electron_density_of_states_mass_mₑ": 3.3, "effective_density_of_conduction_states_at_300_K_per_cm3": 1.5e+20, "conduction_bottom_at": "Γ", "distance_to_the_next_conduction_band_of_its_spin_eV": 0.09, "distance_to_the_conduction_bottom_of_the_other_spin_eV": 0.2, "hole_mass_mₑ": 0.88, "hole_masses_by_direction_mₑ": {"in the ab plane": 0.59, "along c": 41}, "hole_density_of_states_mass_mₑ": 2.7, "effective_density_of_valence_states_at_300_K_per_cm3": 1.1e+20, "valence_top_at": "R", "distance_to_the_next_valence_band_of_its_spin_eV": 0.62, "distance_to_the_valence_top_of_the_other_spin_eV": 0.09}, "ground_state": {"method": "r²SCAN+rVV10", "program": "dft", "energy_above_hull_meV_per_atom": 25, "magnetic_order": "ferrimagnetic", "kind_of_order_is_decided_in_this_method": false}, "notes_on_the_results": {"notes": ["Electrons, whose edge lies at Γ: 3.41 mₑ in the ab plane and 96 along c, with a harmonic mean of 5.03. Their density-of-states mass, that of one band with both spins which would hold as many carriers as all their valleys do, is 3.29 mₑ. At the edge's own wavevector, the next band of its spin lies 0.18 eV higher. Among the states within 0.1 eV of the edge, that vertical distance falls to about 0.09 eV. The other spin's edge lies about 0.20 eV higher.", "The remaining notes are on the crystal's structure and ground state.", "The crystal's relaxation moved far from the starting structure.", "The magnetic order is undecided, since the lowest states are too close to rank with confidence. Its opposed Gd moments are equal, as in an antiferromagnet, and it counts as ferrimagnetic only because no symmetry relates their sites."], "on_the_method": {"known_error": "We have no test on magnets or on bands as narrow as its electrons', whose masses depend strongly on the functional, and whose real carriers often hop as small polarons."}}, "run_times": {"this_property": ["r²SCAN+rVV10 single point with band energies, 5 runs (6 atoms, 392 k-points, spin-polarised): from 6 s (bands at 56 k-points) to 28 s (bands at 320 k-points) on 16 vCPUs, summing to 80 s.", "r²SCAN+rVV10 single point with band energies (6 atoms, 392 k-points, bands at 50 k-points, spin-polarised): 33 s on 4 vCPUs (AMD EPYC).", "BoltzTraP2, band interpolation and Boltzmann transport (6 atoms, 14 bands, 511 irreducible k-points): 25 s on 4 vCPUs (Intel Xeon).", "Together these used 25 vCPU-minutes."]}}